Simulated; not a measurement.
{"molecule": "HfF4(thf)", "what": "The cross section and rate for the ionisation of tetrafluoro(tetrahydrofuran)hafnium by electrons, with its polarisability, in the gas", "formula": "C4H8F4HfO", "ligands": {"thf": "tetrahydrofuran"}, "about": "Each species is calculated as one molecule in vacuum, in its lowest form found. Molecules are chosen to fill series, and some have never been made.", "series": ["The ions of MF4(thf), in the gas", "The ions of Hf(thf)X4, in the gas", "The ions of HfF4L (L neutral), in the gas"], "method": {"structure": "The lowest form found of the neutral, a singlet, from starts that the learned potential OrbMol-v2 proposed. It was relaxed in ωB97X-D3(BJ), in PySCF.", "cross_section": "The binary-encounter-Bethe (BEB) model of Kim and Rudd (Phys. Rev. A 50, 3954), a formula with no fitted constant, on the binding and kinetic energies of Hartree–Fock orbitals from PySCF 2.15.1. Those are in def2-TZVP. The level with the largest share (97%) of the orbital that ωB97X-D3(BJ)'s ion lacks is moved to ωB97M-V's vertical ionisation energy, as is any that lies above that, and the others keep Hartree–Fock's energies, which are often too deep. The rates depend strongly on those levels, so they're rougher than the peak. It's the total over all the ions that a collision gives, but leaves out excitation followed by autoionisation. Orbitals of like energies are listed together. Atoms beyond Ne have that basis uncontracted, and SBKJC core potentials, after Huo and Kim (Chem. Phys. Lett. 319, 576). Ionisation from those cores is left out.", "on_G₀W₀'s_levels": "The same sum, on ωB97X-D3(BJ)'s orbitals in that basis, with their binding energies from PySCF's G₀W₀ (density-fitted, by analytic continuation), and with no level moved. Each estimates a band of the photoelectron spectrum, without spin–orbit coupling, though beyond about 20 eV a real band often breaks up into satellites. Levels that DFT puts deeper than 40 eV only keep DFT's energies, and are marked so. A level's make-up is Löwdin's, in the free atoms' orbitals.", "dipole_and_polarisability": "ωB97M-V without its VV10 term, in PySCF, with all electrons in x2c-TZVPPall and diffuse functions. The polarisability is the electronic part alone, from the dipole in small static fields."}, "checks_against_measurements": ["On 1 measured peak cross section of a transition metal's compound, BEB on Hartree–Fock's levels is off by 0.30 Å² (2.0%), but that is too few to judge. BEB on G₀W₀'s levels is off by 9.7%.", "The rates, and the cross sections away from the peak, aren't checked.", "On 23 measured first photoelectron bands of transition metals' compounds (mostly closed shells), G₀W₀ is off by a mean of 0.25 eV (2.6%) and at most 0.7 eV, which passes the limit of 5% that was set beforehand. Their deeper levels aren't checked.", "On 16 measured polarisabilities (of hydrides, halides, three metallocenes and OsO4), ωB97M-V is off by a mean of 0.31 Å³ (3.6%), which passes the limit of 6% that was set beforehand, as do its trends. It had no case like this one, so this counts as unchecked."], "vertical_ionisation_energy_eV": {"ωB97M-V": 11.19, "PBE0-D3(BJ)": 10.96, "r²SCAN-D4": 10.66, "B2GP-PLYP-D3(BJ)": 11.33}, "Hartree–Fock_orbitals_[binding_eV,kinetic_eV,electrons]": [[13.1, 50.3, 2, "moved to the ionisation energy"], [13.9, 30.7, 2], [14.2, 37.6, 2], [14.6, 36.7, 2], [15.3, 54.3, 2], [16.1, 82.2, 4], [16.5, 56.5, 2], [16.6, 78.0, 8], [17.2, 54.2, 2], [17.2, 61.1, 4], [17.5, 72.5, 4], [17.8, 78.9, 4], [17.9, 54.4, 2], [20.0, 33.7, 2], [20.2, 38.1, 2], [23.2, 39.5, 4], [28.3, 40.1, 2], [30.0, 40.5, 2], [39.0, 68.3, 2], [40.4, 100.9, 6], [41.6, 104.8, 2], [47.1, 49.1, 6], [82.9, 33.2, 2], [307.2, 436.0, 8], [561.3, 794.4, 2], [714.3, 1013.4, 8]], "BEB_cross_section_Å²": {"12 eV": 0.0603, "15 eV": 0.42, "20 eV": 2.76, "30 eV": 8.2, "50 eV": 13.9, "70 eV": 16.1, "100 eV": 16.9, "200 eV": 14.8, "500 eV": 9.46, "1000 eV": 5.93}, "its_peak": {"eV": 101, "Å²": 16.9}, "BEB_rate_coefficient_for_Maxwellian_electrons_m³_per_s": {"kT = 2 eV": {"value": 8.1e-17, "with_the_methods'_highest_and_lowest_ionisation_energies": [7.7e-17, 9.7e-17]}, "kT = 3 eV": {"value": 1e-15, "with_the_methods'_highest_and_lowest_ionisation_energies": [1e-15, 1.1e-15]}, "kT = 5 eV": {"value": 1e-14, "with_the_methods'_highest_and_lowest_ionisation_energies": [1e-14, 1.1e-14]}, "kT = 10 eV": {"value": 7.8e-14, "with_the_methods'_highest_and_lowest_ionisation_energies": [7.7e-14, 7.9e-14]}}, "on_G₀W₀'s_levels": {"G₀W₀_levels_[binding_eV,kinetic_eV,electrons,make-up]": [[11.7, 55.8, 2, "57% O 2p, 23% H 1s"], [13.2, 32.0, 2, "52% C 2p, 45% H 1s"], [13.3, 47.3, 2, "64% C 2p"], [13.6, 64.2, 2, "53% F 2p, 34% C 2p"], [13.8, 77.3, 4, "74% F 2p"], [13.9, 60.6, 2, "50% F 2p, 36% C 2p"], [14.3, 83.3, 6, "96% F 2p"], [14.5, 74.5, 2, "77% F 2p"], [15.1, 68.9, 6, "68% F 2p"], [15.5, 46.5, 2, "36% C 2p, 21% F 2p"], [15.5, 76.8, 6, "82% F 2p"], [16.1, 30.2, 2, "62% C 2p, 28% H 1s"], [16.4, 43.2, 2, "40% C 2p, 29% O 2p"], [18.3, 31.2, 2, "55% C 2p"], [18.3, 36.3, 2, "42% C 2p, 29% O 2p"], [20.9, 39.3, 2, "31% C 2p, 29% C 2s"], [20.9, 41.8, 2, "32% C 2s, 27% C 2p"], [25.0, 41.5, 2, "52% C 2s, 20% H 1s"], [26.1, 42.1, 2, "54% C 2s"], [33.5, 76.0, 2, "45% O 2s, 20% F 2s"], [35.0, 103.9, 6, "81% F 2s"], [35.8, 105.3, 2, "88% F 2s"], [42.3, 44.7, 6, "91% Hf 5p", "DFT's"], [74.2, 33.6, 2, "98% Hf 5s", "DFT's"], [281.2, 435.5, 8, "99% C 1s", "DFT's"], [524.8, 793.8, 2, "100% O 1s", "DFT's"], [672.7, 1012.9, 8, "100% F 1s", "DFT's"]], "BEB_cross_section_Å²": {"12 eV": 0.0216, "15 eV": 0.684, "20 eV": 4.33, "30 eV": 10.7, "50 eV": 17.0, "70 eV": 19.2, "100 eV": 19.8, "200 eV": 17.2, "500 eV": 10.8, "1000 eV": 6.75}, "its_peak": {"eV": 96, "Å²": 19.9}, "BEB_rate_coefficient_for_Maxwellian_electrons_m³_per_s": {"kT = 2 eV": 1.2e-16, "kT = 3 eV": 1.6e-15, "kT = 5 eV": 1.5e-14, "kT = 10 eV": 1e-13}, "agreement": "Its first level, at 11.65 eV, is 4% above ωB97M-V's vertical ionisation energy. Its peak is 18% above that on Hartree–Fock's levels, and its rate at kT = 3 eV is 50% above theirs."}, "in_ωB97M-V": {"dipole_moment_D": 6.88, "mean_polarisability_Å³": 12.6}, "atoms_in_ωB97X-D3(BJ)_Å": "Hf 0.000 0.000 0.000; F 0.934 -1.162 -1.224; F -0.588 1.760 -0.530; F -1.703 -0.882 0.009; F 0.484 -0.210 1.854; C 4.223 1.276 0.719; C 3.701 2.655 0.307; C 2.195 2.451 0.355; O 2.010 1.081 -0.091; C 3.249 0.327 0.030; H 4.163 1.157 1.813; H 5.262 1.093 0.412; H 4.031 3.463 0.976; H 4.020 2.904 -0.718; H 1.799 2.538 1.381; H 1.613 3.095 -0.316; H 3.044 -0.588 0.603; H 3.561 0.050 -0.988", "run_times": ["ωB97X-D3(BJ) relaxations of a neutral species, with its vibrations, and its single points in four functionals and with spin–orbit coupling, and its ions at that structure, its Hartree–Fock orbitals and its dipole in small fields, in PySCF (18 atoms): 806 s on 16 vCPUs (AMD EPYC).", "ωB97X-D3(BJ) single points of a neutral and its cation, with the neutral's Hartree–Fock orbitals and G0W0 levels, in PySCF (18 atoms): 126 s on 16 vCPUs (AMD EPYC)."]}